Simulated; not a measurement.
{"formula": "Zn3Ga2Te6", "space_group": "C2", "property": "orbital make-up of the electronic states", "method": {"name": "r²SCAN+rVV10, with Löwdin's projections of the states", "program": "our DFT code", "known_error": "In our tests on 61 crystals, our DFT code and VASP agreed within 0.05 eV on a centre and 1 point on a share nine times in ten, but another choice of orbitals often changes a share by 10 to 60% of itself, and typically moves a centre by 0.1 eV, or by 0.3 for an early metal's d and 0.7 for a metal's p."}, "notes": ["Our DFT code projects the states on free atoms' orbitals, made orthogonal by Löwdin's method, and our own script averages over energy, so counts and shares are approximate.", "A shell's centre is the mean energy of the middle 80% of its filled states, over all its element's atoms, and its marks are the means around their 10% and 90% points. Its count includes its share of the bonds, so a formally empty shell has one too.", "In our tests against measurement (in arXiv:1505.05245 and arXiv:2007.11150), r²SCAN put the d states of Zn and Cd 1.6 to 3.2 eV too high.", "Energies are from the valence-band top, and states are counted down to −17 eV. A shell may have gaps between its marks, so its centre is a mean and needn't be a level. Weight in a distant band can pull a mark far out, and the centre too.", "The shares of the highest filled and the lowest empty state are means over any states that are degenerate with them. Those within 0.3 eV can differ, since a flatter band nearby can outweigh that state.", "The rest of the states lies in shells that aren't named, such as most elements' outer s, or in no orbital, as between the atoms. Most metals' empty p shells aren't projected on, so their neighbours' counts and shares take in part of that weight.", "These states are calculated without spin–orbit coupling, which would split Te 5p.", "The remaining notes are on the crystal's structure and ground state.", "Without spin–orbit coupling, a narrow gap in r²SCAN+rVV10 of a compound of Sb, Te, Hg or Tl can be too wide as well as too narrow.", "With spin–orbit coupling a gap in r²SCAN+rVV10 is usually too narrow, so it needn't be nearer the real one than the gap without."], "values": {"filled_shells": {"Zn 3d": {"electrons_per_atom": 10.0, "centre_eV": -7.07, "lower_mark_eV": -7.2, "upper_mark_eV": -6.9}, "Ga 4s": {"electrons_per_atom": 1.2, "centre_eV": -7.21, "lower_mark_eV": -12.0, "upper_mark_eV": -4.5}, "Ga 4p": {"electrons_per_atom": 1.9, "centre_eV": null, "lower_mark_eV": null, "upper_mark_eV": -1.7}, "Te 5s": {"electrons_per_atom": 1.8, "centre_eV": -11.16, "lower_mark_eV": -12.1, "upper_mark_eV": -7.0}, "Te 5p": {"electrons_per_atom": 4.6, "centre_eV": -2.56, "lower_mark_eV": -5.6, "upper_mark_eV": -0.8}}, "shares_within_0.3_eV_of_the_valence_band_top_percent": {"Te 5p": 92, "Zn 3d": 2, "Ga 4p": 1, "Te 5s": 1, "the rest": 3}, "shares_within_0.3_eV_of_the_conduction_band_bottom_percent": {"Te 5p": 39, "Ga 4s": 34, "Te 5s": 8, "Ga 4p": 6, "the rest": 14}, "shares_of_the_highest_filled_state_percent": {"Te 5p": 94, "Zn 3d": 2, "Te 5s": 1, "the rest": 3}, "shares_of_the_lowest_empty_state_percent": {"Ga 4s": 36, "Te 5p": 34, "Te 5s": 9, "Ga 4p": 7, "the rest": 14}}, "structure": {"cell": {"a": 13.479, "b": 5.98, "c": 8.471, "beta": 109.04}, "sites": [["Zn", "2a", 0, 0, 0], ["Zn", "4c", 0.1613, 0.5318, 0.8235], ["Ga", "4c", 0.1656, 0.5394, 0.3376], ["Te", "4c", 0.0012, 0.7962, 0.2714], ["Te", "4c", 0.1558, 0.261, 0.5751], ["Te", "4c", 0.1664, 0.2787, 0.0827]], "relaxed_in": "r²SCAN+rVV10", "starting_structure": "a calculated one from the Materials Project"}, "ground_state": {"method": "r²SCAN+rVV10", "program": "our DFT code", "energy_above_hull_meV_per_atom": 12, "magnetic_order": "none"}, "notes_on_the_results": {"notes": ["Part of Ga 4p lies far down, among the s bands, which pull its lower mark down to −11.4 eV, and can pull its centre too, which comes out at −4.96 eV, so neither is given as a value."]}, "run_times": {"this_property": ["Our DFT code, r²SCAN+rVV10 single point with density of states (11 atoms, 75 k-points, 700-point k-mesh for the density of states): 2.4 min on 16 vCPUs (Intel Xeon)."]}}